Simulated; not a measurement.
{"formula": "TiPt4In", "space_group": "Cmcm", "property": "relaxed structure and formation energy", "method": {"name": "r²SCAN", "program": "our DFT code", "known_error": "On alloys and other crystals with few anions or none in our tests, it missed measured formation enthalpies by 0.05 eV per atom and volumes by 1.5% on average. Its competing phases and elements may have used any of our builds. Put on one zero, their energies agreed within 0.13 meV per atom in nine of ten, but about one magnetic run in fifty ended in another state."}, "notes": ["A learned potential took the relaxation's first steps, and DFT finished it. No distortion of lower symmetry was looked for, except any that an order of spins or orbitals brings, so the crystal may be unstable against one.", "The values with spin–orbit coupling rest on a further run, with no atom moved. All the others leave it out. In our tests on six compounds, our DFT code and VASP differed by 0.01 eV per atom on average in the coupling's effect on the formation energy.", "The hull is built from a list of measured and predicted phases of these elements, in the same method. Most of those were relaxed by a learned potential and then loosely by DFT, which in a few left the potential's cell as it was.", "In our tests the cohesive energies of 22 transition metals missed by 0.4 eV per atom on average, and a compound carries its elements' errors in proportion.", "The states at the Fermi level are averaged over about 0.1 eV.", "A label such as Pt1 counts that element's sites, in the structure's order.", "The formation energy is relative to ω-Ti (lower in r²SCAN than its usual form), fcc Pt and tetragonal In.", "Our list of phases has no other structure of this formula, so none was compared."], "values": {"formation_energy_eV_per_atom": -0.768, "energy_above_hull_meV_per_atom": 54, "cohesive_energy_eV_per_atom": 5.74, "band_gap_eV": 0.0, "states_at_fermi_level_per_eV_per_atom": 0.45, "unenhanced_sommerfeld_coefficient_mJ_per_K2_per_mol_of_atoms": 1.07, "density_g_per_cm3": 15.49, "volume_Å3_per_atom": 16.85, "magnetic_order": "none", "formation_energy_with_spin_orbit_eV_per_atom": -0.746, "band_gap_with_spin_orbit_eV": 0.0, "states_at_fermi_level_with_spin_orbit_per_eV_per_atom": 0.43, "dimensions_of_bonding": 3, "is_polar": false, "nearest_neighbours_Å": {"Ti–Pt": 2.7, "Pt–In": 2.72, "Pt–Pt": 2.72}, "neighbours": {"Ti": "11 Pt (4 at 2.70, 2 at 2.76 and 5 at 2.80 Å)", "Pt1": "8 Pt (4 at 2.72, 2 at 2.76 and 2 at 2.78 Å) and 4 Ti at 2.80 Å [cuboctahedron]", "Pt2": "8 Pt (4 at 2.72 and 4 at 2.80 Å), 3 Ti (2 at 2.76 and 1 at 2.80 Å) and 1 In at 2.99 Å [cuboctahedron]", "Pt3": "2 Ti at 2.70 Å, 3 In (1 at 2.72 and 2 at 2.85 Å) and 5 Pt at 2.72 to 2.80 Å", "In": "7 Pt (2 at 2.72, 4 at 2.85 and 1 at 2.99 Å) and 4 In at 3.47 Å"}, "shortest_distances_of_other_pairs_Å": {"Ti–Ti": 3.88, "Ti–In": 3.96}, "lowest_mixture_of_other_formulas": [{"formula": "TiPt3", "space_group": "P-3m1", "share_of_atoms": 0.667, "formation_energy_eV_per_atom": -0.921, "structure_is_from": "the Materials Project"}, {"formula": "PtIn", "space_group": "P6_3/mmc", "share_of_atoms": 0.333, "formation_energy_eV_per_atom": -0.626, "structure_is_from": "OQMD"}], "energy_above_that_mixture_meV_per_atom": 54}, "structure": {"cell": {"a": 3.884, "b": 18.891, "c": 5.511}, "sites": [["Ti", "4c", 0, 0.4219, 0.25], ["Pt", "4a", 0, 0, 0], ["Pt", "4c", 0, 0.5701, 0.25], ["Pt", "8f", 0, 0.147, 0.5031], ["In", "4c", 0, 0.7286, 0.25]], "relaxed_in": "r²SCAN", "before_relaxation": {"source": "a calculated one from the Alexandria database", "space_group": "Cmcm", "cell": {"a": 3.897, "b": 19.098, "c": 5.557}, "sites": [["Ti", "4c", 0, 0.4227, 0.25], ["Pt", "4a", 0, 0, 0], ["Pt", "4c", 0, 0.57, 0.25], ["Pt", "8f", 0, 0.1466, 0.5037], ["In", "4c", 0, 0.7289, 0.25]]}}, "notes_on_the_results": {"notes": ["No lower state came from starting with parallel or opposed spins."]}, "run_times": {"relaxation_and_ground_state": ["The learned potential PET-MAD, first guess at the structure, which DFT may not use (12 atoms): 10 s on 4 vCPUs (AMD EPYC).", "Our DFT code, r²SCAN single point, 6 runs (12 atoms): from 22 s (160 k-points, light settings) to 63 s (160 k-points, spin-polarised, light settings) on 4 vCPUs (Intel Xeon), summing to 3.8 min.", "Our DFT code, r²SCAN single point, 5 runs: from 7 s (12 atoms, 450 k-points) to 37 s (24 atoms, 80 k-points, spin-polarised, light settings) on 16 vCPUs, summing to 2.3 min.", "Our DFT code, r²SCAN relaxation (12 atoms, 240 k-points, 4 steps): 8 s on 16 vCPUs (AMD EPYC).", "Our DFT code, r²SCAN single point with band energies (12 atoms, 240 k-points, bands at 202 k-points): 15 s on 16 vCPUs (Intel Xeon).", "Our DFT code, r²SCAN single point with density of states (12 atoms, 144 k-points, 1,152-point k-mesh for the density of states): 13 s on 16 vCPUs (Intel Xeon).", "Our DFT code, r²SCAN+SOC single point with density of states (12 atoms, 144 k-points, 1,152-point k-mesh for the density of states): 58 s on 16 vCPUs (Intel Xeon).", "Together these used 77 vCPU-minutes."]}}